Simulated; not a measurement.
{"formula": "C9H10HoNO9", "space_group": "P-1", "property": "refractive index and optical absorption", "method": {"name": "r²SCAN+rVV10 by independent particles, moved to HSE06's gap, without excitons, local fields, phonons or spin–orbit coupling", "program": "our DFT code"}, "notes": ["Local fields would lower the index and the absorption most for light polarised perpendicular to its layers. In our tests on four layered semiconductors, that index less the one within the layers was 0.2 to 0.6 too high, so a large birefringence may be half the real one, and a small one many times too small or of the wrong sign. The 4f electrons of Ho are held in the core, so every transition from or to them is missing, and the real crystal can absorb light below these onsets.", "The onsets share the error of HSE06's gap. In our tests on six semiconductors with 4f electrons in the core, HSE06's gap was narrower than the measured one, mostly an edge of absorption, by 0.35 eV on average and by up to 0.6.", "Coordinates of k are in the reciprocal axes of the conventional cell.", "The remaining notes are on the crystal's structure and ground state.", "Ho is calculated as trivalent, with its 4f electrons held in the core, so their moment and levels are left out. Its PAW file is pslibrary's, regenerated with an added f projector that was set by agreement with VASP.", "The gap in r²SCAN+rVV10 is usually too narrow, but the 4f levels that are left out, above all Pr's and Tb's, can really lie inside a wide gap, and make the real one narrower still."], "caution": "Some of these results are doubtful; see the notes after them.", "structure": {"cell": {"a": 7.155, "b": 8.399, "c": 10.31, "alpha": 106.22, "beta": 98.81, "gamma": 94.37}, "sites": [["N", "2i", 0.1751, 0.0456, 0.4164], ["H", "2i", 0.0248, 0.6405, 0.6343], ["H", "2i", 0.0317, 0.7373, 0.2618], ["H", "2i", 0.1041, 0.0446, 0.3218], ["H", "2i", 0.1627, 0.501, 0.6127], ["H", "2i", 0.1779, 0.6351, 0.3599], ["H", "2i", 0.2757, 0.7379, 0.2525], ["H", "2i", 0.3381, 0.3197, 0.727], ["H", "2i", 0.3403, 0.7879, 0.5881], ["H", "2i", 0.4188, 0.453, 0.1011], ["H", "2i", 0.4013, 0.3455, 0.198], ["Ho", "2i", 0.2613, 0.7424, 0.9075], ["C", "2i", 0.0319, -0.0011, 0.0743], ["C", "2i", 0.0884, 0.4622, 0.0245], ["C", "2i", 0.1733, 0.7433, 0.3216], ["C", "2i", 0.2133, 0.1999, 0.5141], ["C", "2i", 0.2203, 0.8997, 0.4385], ["C", "2i", 0.3042, 0.2015, 0.6469], ["C", "2i", 0.3072, 0.9026, 0.5674], ["C", "2i", 0.3475, 0.0552, 0.6724], ["C", "2i", 0.4361, 0.0574, 0.8153], ["O", "2i", 0.0544, 0.9199, 0.8365], ["O", "2i", 0.066, 0.3591, 0.0886], ["O", "2i", 0.1357, 0.6023, 0.6805], ["O", "2i", 0.1651, 0.3273, 0.4817], ["O", "2i", 0.1651, 0.9166, 0.096], ["O", "2i", 0.2432, 0.5137, -0.0043], ["O", "2i", 0.4464, 0.918, 0.8382], ["O", "2i", 0.5049, 0.5876, 0.8292], ["O", "2i", 0.4948, 0.1966, 0.902]], "relaxed_in": "r²SCAN+rVV10", "starting_structure": "a measured one from the Crystallography Open Database"}, "values": {"refractive_index_at_long_wavelengths": 1.71, "electronic_permittivity": 2.91, "refractive_index_at_589_nm": 1.75, "refractive_index_at_589_nm_by_polarisation": {"at 19° from a": 1.59, "at 29° from c": 1.76, "at 11° from b": 1.88}, "birefringence_at_long_wavelengths": 0.248, "birefringence_at_589_nm": 0.293, "abbe_number": 21, "onset_of_direct_absorption_at_1_per_μm_eV": 3.75, "onset_above_band_gap_eV": 0.02, "onset_of_direct_absorption_at_10_per_μm_eV": 3.79, "direct_absorption_at_589_nm_per_μm": 0, "efficiency_of_an_ideal_solar_cell_0.5_μm_thick_by_direct_absorption_percent": 0.4}, "ground_state": {"method": "r²SCAN+rVV10", "program": "our DFT code", "energy_above_hull_meV_per_atom": 114, "magnetic_order_without_4f_moments": "none"}, "notes_on_the_results": {"notes": ["Every transition is moved up by 0.79 eV, which makes the least direct gap 3.75 eV, as in HSE06. That is also its band gap, to within 0.02 eV.", "The transition across r²SCAN+rVV10's least direct gap, at the zone-boundary point k = (0.5, 0, −0.5), is forbidden or nearly so: its Kane energy 2|p|²/m is under 0.01 eV. The first transition at that point whose mean Kane energy is 1 eV or more lies 1.83 eV higher. But absorption is strong just above that gap, so the transition across the least direct gap doesn't describe the edge.", "Some polarisation reaches 1 per μm at 3.75 eV, but from 4.50 to 4.65 eV none does, and only at 4.86 eV do they all. The first polarisation lies at 30° from b and the last at 30° from a, 54° apart. In between, the strongest absorption falls back to 0.01 per μm, at 4.54 eV.", "Up to 11 eV, the mean ε₂, smoothed, has peaks of 2.3 at 3.9 eV, 3.6 at 5.8 eV, 1.8 at 6.7 eV and 1.7 at 10.0 eV.", "A weaker band lies below the main absorption, and the onset at 1 per μm may be either's.", "The remaining notes are on the crystal's structure and ground state.", "Its volume ends 8% smaller than in the measured structure from which it began. The calculation leaves out thermal and zero-point expansion."], "on_the_method": {"known_error": "We have no test with 4f electrons held in the core, and in our tests on 54 other crystals with direct gaps over 1.2 eV, it missed the refractive index measured below the gap by 3% on average."}}, "run_times": {"this_property": ["Our DFT code, HSE06 single point with band energies (60 atoms, 18 k-points, bands at 7 k-points): 8.2 min on 32 vCPUs (AMD EPYC).", "Our DFT code, r²SCAN+rVV10 single point with independent-particle optics, 2 runs (60 atoms, 36 k-points): 43 s (1 k-point for the optics, 94 empty bands) and 12 min (153 empty bands) on 16 vCPUs (AMD EPYC).", "Together these used 7.7 vCPU-hours."]}}